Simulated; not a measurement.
{"formula": "YVO4", "space_group": "I4_1/a", "property": "Bader charges", "method": {"name": "r²SCAN, with Bader's analysis of the density", "program": "our DFT code", "known_error": "In our tests on over 100 crystals, our DFT code's and VASP's mean charges of an element differed by 0.01 e in the median, and by about 0.3 e at most, in perchlorates, where our DFT code's match a calculation with all the electrons."}, "notes": ["A Bader charge is not an oxidation state: in a salt it's usually smaller, and in an alloy it also counts how the atoms share the space.", "Our own script averages the atoms' charges, and gives any maximum of the density on a bond between two like atoms of a non-metal or metalloid to those atoms.", "The remaining notes are on the crystal's structure and ground state.", "A real form can lie above another if it is made at high pressure or temperature. DFT can also misrank two forms, as r²SCAN puts rutile above anatase, and hcp Co above bcc.", "In our tests on thirteen oxides of pentavalent V, the gap in r²SCAN was from 13% narrower than the measured one to 30% wider, and more often wider."], "values": {"mean_charges_e": {"Y": 2.32, "V": 2.31, "O": -1.16}, "mean_basin_volumes_Å3": {"Y": 12.0, "V": 6.9, "O": 13.0}}, "structure": {"origin_choice": 2, "cell": {"a": 5.028, "c": 11.203}, "sites": [["Y", "4a", 0, 0.25, 0.125], ["V", "4b", 0, 0.25, 0.625], ["O", "16f", 0.1446, 0.0034, 0.2946]], "relaxed_in": "r²SCAN", "starting_structure": "a calculated one from the Open Quantum Materials Database"}, "ground_state": {"method": "r²SCAN", "program": "our DFT code", "energy_above_hull_meV_per_atom": 24, "magnetic_order": "none"}, "notes_on_the_results": {"notes": ["The remaining notes are on the crystal's structure and ground state.", "The crystal's relaxation began in space group C2/c with 12 atoms in the primitive cell, and ended within 0.03 Å of the higher symmetry of space group I4_1/a.", "The crystal lies 24 meV per atom above another structure of this formula, a measured one (COD 9009764) in space group I4_1/amd."]}, "run_times": {"this_property": ["Our DFT code, r²SCAN single point with Bader charges (12 atoms, 256 k-points): 14 s on 4 vCPUs (AMD EPYC)."]}}